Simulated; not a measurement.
{"material": "amorphous SiO₂/largely crystalline HfO₂ with an oxide layer of 50% Ga and 50% Y", "family": "dipole layers between amorphous silica and largely crystalline hafnia", "design": {"dopant": "Ga", "codopant": "Y", "share": 50}, "added_cations_1e14_per_cm2": {"Ga": 3.63, "Y": 3.63}, "method": "Learned potentials made this structure. NEP89 quenched the two films, and PET-MAD relaxed them, and then, with every mass set to 25 u, melted the middle of the stack at 5000 K, held it at 3200 K for 4.5 ps, cooled it to 1400 K in 9 ps and then to 100 K, and relaxed it. r²SCAN at 500 eV (PAW, Γ point, dipole correction) then relaxed it for up to 12 steps, towards 0.12 eV/Å. Atoms tagged 0 stayed where the potentials put them, and those tagged 2 moved as one body. The undoped stacks' and crystalline oxides' values were calculated beforehand in the DFT code, with the same PAW files. A threshold shift is the vacuum step of a blank, which is the same stack with a layer of HfO₂, less this stack's.", "check_against_measurements": "This method missed its check: for six elements, differences between mean shifts were 0.32 V off, where 0.25 was allowed and predicting no change gives 0.44. That supports a large change's direction, and not its size. The other quantities are unchecked. No measured shift was compared for Ga. Measured with Y alone, in other stacks: −0.14 V for 0.1 nm of its oxide, and −0.22 V for 0.7 nm (Zheng et al., IEEE Transactions on Electron Devices, 2022).", "limits": "There is no silicon channel, gate metal or fixed charge, and the layer was put at the interface by hand. The potentials have no explicit long-range electrostatics. PET-MAD's energies favour large dipoles more than r²SCAN's do, so it probably exaggerates differences between layers. The slab's free faces can set its gap. The melt's height is fixed by an assumed volume for each oxide, which the added thickness mostly repeats.", "note": "This is one small glass. Its step scatters from glass to glass by 0.6 to 1.2 V, depending on the layer, so only the mean of many is a prediction. A state's shares are as the DFT code divides it among the atoms, and another division would give other shares.", "zero_of_the_shifts": "The blank only adds HfO₂ to HfO₂, which should shift nothing, yet its vacuum step lies 0.26 ± 0.05 V from that of the stack with no layer, for an unknown cause. So the zero of these shifts is unsure by about that much, and those from the blank were mostly more negative than the measured ones. This layer's mean shift is negative from the blank and positive from the stack with no layer, so the calculation doesn't show which way it moves a threshold.", "threshold_shift_of_all_cells_V": {"mean": -0.249, "standard_error": 0.071, "cells": 126, "mean_from_the_stack_with_no_layer": 0.009}, "r2SCAN": {"vacuum_step_hafnia_less_silica_eV": -1.583, "slab_gap_eV": 4.117, "highest_filled_state_shares": {"Si": 0.0, "O": 0.95, "Hf": 0.03, "Y": 0.01, "Ga": 0.0}, "lowest_empty_state_shares": {"Si": 0.0, "O": 0.39, "Hf": 0.61, "Y": 0.0, "Ga": 0.0}, "threshold_shift_V": -0.212, "largest_force_left_eV_per_angstrom": 0.051, "dopants": {"Ga": {"effective_coordination_number": 3.72, "oxygen_bond_angstrom": 1.852, "share_of_its_oxygens_on_Si": 0.53, "share_of_its_oxygens_on_Hf": 0.47}, "Y": {"effective_coordination_number": 4.9, "oxygen_bond_angstrom": 2.216, "share_of_its_oxygens_on_Si": 0.5, "share_of_its_oxygens_on_Hf": 0.6}}, "Si_O_Si_bridges": 41, "oxygens_on_one_Si": 15, "O_O_bonds": 0}, "structure_from_the_learned_potentials": {"cell_angstrom": [10.5, 10.5, 29.0], "elements": "Si O O Si O O Si O O O O O O O O O O O Si Si O Si O O O O Si Si O O Si O O Si Si O Si O Si Si O O O O Si Si O O O O O O O Si Si O O O Si Si Si O O Si O O O Si O O O Si O O O O Hf O O O O Hf O O O O Hf O O O O O O Hf O Hf O O Hf O O O O Hf Hf Hf Hf Hf O Hf Hf Hf Hf O Hf Hf Hf O Hf O O O O Hf O Hf O O O O O O O O O O Hf O O Hf O Hf O O Y O O O Ga O O O O Y O O O O Ga O Ga Y Y Ga", "tags": "00100110100011011001000010011011101100100111100001101101110010010111010111121121111211222212122221221222112121112122112211122111221212221122211211111111111111111111", "positions_angstrom": [[9.808, 4.388, 6.168], [6.827, 3.411, 7.962], [8.806, 6.192, 14.211], [0.954, 9.727, 6.615], [6.502, 7.398, 5.619], [4.962, 6.581, 9.948], [2.872, 4.435, 9.272], [2.878, 5.903, 8.524], [8.142, 7.351, 9.984], [0.759, 0.532, 5.63], [5.803, 4.938, 6.171], [9.678, 7.114, 7.623], [0.797, 4.972, 12.738], [5.551, 2.378, 12.218], [9.866, 4.404, 7.782], [3.547, 8.595, 9.416], [1.601, 7.162, 11.381], [4.779, 7.23, 7.456], [6.358, 0.833, 6.603], [9.083, 1.623, 10.849], [8.28, 4.0, 5.774], [10.03, 7.358, 6.06], [0.396, 3.266, 5.675], [7.738, 0.859, 7.502], [7.61, 1.168, 11.417], [0.888, 8.255, 5.934], [6.811, 3.658, 6.365], [7.392, 6.73, 13.599], [2.519, 9.757, 11.544], [4.859, 0.7, 7.319], [10.45, 4.008, 9.231], [0.151, 5.295, 10.205], [6.215, 6.381, 14.667], [3.263, 0.778, 7.754], [5.805, 3.346, 9.212], [2.688, 4.78, 10.851], [3.914, 7.117, 8.799], [10.159, 9.804, 7.637], [6.008, 1.222, 11.151], [6.037, 6.415, 6.814], [4.265, 3.652, 8.78], [5.032, 4.584, 13.184], [5.857, 1.82, 9.663], [1.524, 3.565, 8.935], [1.307, 5.553, 11.358], [0.844, 1.93, 6.48], [7.196, 6.24, 7.973], [6.655, 10.052, 5.622], [10.175, 5.834, 5.493], [9.367, 3.024, 10.003], [0.555, 9.103, 13.014], [2.39, 1.992, 7.043], [2.946, 8.082, 13.517], [3.64, 9.936, 10.344], [7.415, 8.677, 6.016], [7.734, 3.308, 18.927], [7.593, 3.601, 13.108], [3.222, 0.699, 9.388], [9.21, 0.554, 8.149], [8.287, 7.394, 8.391], [1.614, 2.005, 15.832], [6.299, 2.237, 5.758], [8.869, 8.301, 5.372], [1.854, 8.396, 12.39], [10.222, 1.77, 7.68], [6.315, 4.265, 10.541], [10.096, 1.732, 12.086], [5.045, 5.238, 14.692], [7.6, 8.695, 7.659], [9.28, 0.443, 9.742], [2.43, 9.941, 7.283], [6.242, 3.988, 12.26], [6.1, 5.399, 19.728], [5.615, 4.05, 15.676], [8.196, 5.4, 17.408], [6.189, 8.843, 23.617], [6.308, 4.085, 17.627], [2.395, 7.361, 18.986], [2.69, 8.846, 23.619], [7.959, 0.24, 17.889], [9.907, 2.4, 19.27], [9.437, 3.558, 17.5], [7.776, 8.411, 18.969], [4.435, 6.44, 21.614], [9.721, 5.173, 20.05], [4.315, 0.094, 17.769], [4.434, 2.442, 23.19], [9.687, 6.404, 23.575], [0.937, 9.165, 21.805], [2.687, 3.591, 23.628], [6.162, 0.324, 19.916], [6.185, 1.15, 23.561], [2.593, 2.42, 19.055], [2.688, 10.28, 22.085], [0.929, 1.195, 21.605], [6.189, 10.281, 22.088], [4.433, 1.19, 21.605], [0.569, 1.893, 17.124], [9.688, 10.284, 22.091], [9.689, 8.848, 23.623], [2.406, 0.64, 15.249], [4.438, 9.163, 21.799], [7.938, 1.194, 21.609], [4.439, 7.696, 23.195], [0.935, 1.156, 19.197], [8.082, 1.442, 19.518], [0.935, 2.442, 23.195], [0.908, 6.015, 19.408], [6.182, 3.591, 23.618], [9.452, 9.205, 18.048], [7.406, 9.528, 15.002], [9.682, 6.503, 16.047], [7.94, 7.697, 23.196], [4.252, 5.001, 17.9], [6.185, 5.031, 22.094], [2.686, 5.032, 22.101], [2.835, 9.086, 18.235], [10.05, 4.492, 15.804], [0.938, 7.699, 23.2], [9.685, 1.152, 23.566], [9.681, 10.446, 19.894], [4.775, 8.178, 18.934], [0.704, 2.303, 14.516], [9.687, 5.034, 22.102], [7.94, 6.443, 21.613], [4.3, 1.364, 19.449], [10.092, 7.26, 18.309], [8.92, 8.569, 16.177], [7.938, 3.917, 21.808], [7.941, 9.165, 21.803], [6.171, 8.887, 16.448], [2.688, 6.404, 23.571], [8.207, 0.718, 14.595], [2.683, 1.149, 23.556], [0.936, 3.918, 21.813], [6.19, 6.401, 23.566], [6.22, 9.439, 18.263], [2.72, 10.433, 19.902], [4.433, 3.914, 21.803], [7.935, 2.445, 23.195], [9.685, 3.594, 23.627], [4.264, 6.275, 19.452], [2.691, 5.121, 20.06], [0.933, 6.445, 21.618], [6.698, 2.206, 14.698], [7.422, 8.33, 13.434], [0.948, 9.897, 18.036], [3.255, 8.711, 16.287], [2.721, 3.907, 17.801], [7.808, 2.927, 16.481], [5.324, 2.571, 18.372], [2.786, 3.018, 16.229], [5.524, 0.312, 14.857], [9.811, 3.886, 13.712], [0.997, 4.625, 18.022], [6.998, 5.932, 12.2], [3.665, 5.823, 15.193], [5.063, 10.37, 11.097], [2.651, 7.307, 15.132], [0.972, 7.029, 15.724], [6.65, 6.406, 10.461], [8.064, 6.342, 19.379], [1.082, 0.616, 13.144], [4.048, 10.328, 15.757]]}, "structure_after_r2SCAN": {"cell_angstrom": [10.5, 10.5, 29.0], "elements": "Si O O Si O O Si O O O O O O O O O O O Si Si O Si O O O O Si Si O O Si O O Si Si O Si O Si Si O O O O Si Si O O O O O O O Si Si O O O Si Si Si O O Si O O O Si O O O Si O O O O Hf O O O O Hf O O O O Hf O O O O O O Hf O Hf O O Hf O O O O Hf Hf Hf Hf Hf O Hf Hf Hf Hf O Hf Hf Hf O Hf O O O O Hf O Hf O O O O O O O O O O Hf O O Hf O Hf O O Y O O O Ga O O O O Y O O O O Ga O Ga Y Y Ga", "tags": "00100110100011011001000010011011101100100111100001101101110010010111010111121121111211222212122221221222112121112122112211122111221212221122211211111111111111111111", "positions_angstrom": [[9.808, 4.388, 6.168], [6.827, 3.411, 7.962], [8.778, 6.032, 14.13], [0.954, 9.727, 6.615], [6.502, 7.398, 5.619], [4.956, 6.58, 9.952], [2.87, 4.429, 9.259], [2.878, 5.903, 8.524], [8.13, 7.334, 9.984], [0.759, 0.532, 5.63], [5.803, 4.938, 6.171], [9.678, 7.114, 7.623], [0.817, 4.956, 12.743], [5.542, 2.302, 12.163], [9.866, 4.404, 7.782], [3.533, 8.592, 9.378], [1.594, 7.12, 11.281], [4.779, 7.23, 7.456], [6.358, 0.833, 6.603], [9.073, 1.596, 10.825], [8.28, 4.0, 5.774], [10.03, 7.358, 6.06], [0.396, 3.266, 5.675], [7.738, 0.859, 7.502], [7.603, 1.113, 11.366], [0.888, 8.255, 5.934], [6.811, 3.658, 6.365], [7.352, 6.563, 13.561], [2.528, 9.698, 11.522], [4.859, 0.7, 7.319], [10.448, 3.975, 9.219], [0.13, 5.242, 10.215], [6.198, 6.186, 14.637], [3.263, 0.778, 7.754], [5.794, 3.307, 9.192], [2.681, 4.736, 10.842], [3.914, 7.117, 8.799], [10.159, 9.804, 7.637], [6.006, 1.165, 11.092], [6.037, 6.415, 6.814], [4.265, 3.652, 8.78], [4.998, 4.474, 13.105], [5.849, 1.771, 9.611], [1.525, 3.55, 8.919], [1.302, 5.514, 11.344], [0.844, 1.93, 6.48], [7.196, 6.24, 7.973], [6.655, 10.052, 5.622], [10.175, 5.834, 5.493], [9.351, 2.989, 9.972], [0.567, 9.005, 12.965], [2.39, 1.992, 7.043], [2.959, 7.921, 13.424], [3.633, 9.912, 10.32], [7.415, 8.677, 6.016], [7.637, 3.051, 18.854], [7.591, 3.488, 13.048], [3.209, 0.692, 9.388], [9.21, 0.554, 8.149], [8.287, 7.394, 8.391], [1.599, 1.799, 15.753], [6.299, 2.237, 5.758], [8.869, 8.301, 5.372], [1.864, 8.315, 12.328], [10.222, 1.77, 7.68], [6.306, 4.202, 10.502], [10.083, 1.714, 12.062], [5.007, 5.061, 14.632], [7.6, 8.695, 7.659], [9.303, 0.412, 9.737], [2.43, 9.941, 7.283], [6.251, 3.933, 12.21], [5.994, 5.132, 19.632], [5.574, 3.844, 15.577], [8.065, 5.132, 17.316], [6.079, 8.565, 23.487], [6.215, 3.82, 17.544], [2.296, 7.083, 18.85], [2.581, 8.567, 23.489], [7.849, -0.036, 17.749], [9.793, 2.1, 19.127], [9.319, 3.331, 17.425], [7.665, 8.135, 18.838], [4.325, 6.162, 21.485], [9.62, 4.888, 19.91], [4.217, -0.162, 17.655], [4.324, 2.164, 23.061], [9.577, 6.126, 23.446], [0.827, 8.886, 21.676], [2.577, 3.312, 23.499], [6.062, 0.031, 19.797], [6.075, 0.871, 23.432], [2.503, 2.158, 18.986], [2.578, 10.002, 21.956], [0.82, 0.916, 21.476], [6.079, 10.002, 21.959], [4.323, 0.911, 21.475], [0.556, 1.63, 17.028], [9.579, 10.006, 21.962], [9.579, 8.569, 23.494], [2.366, 0.439, 15.136], [4.328, 8.884, 21.67], [7.828, 0.915, 21.48], [4.329, 7.418, 23.066], [0.842, 0.889, 19.052], [7.962, 1.163, 19.385], [0.825, 2.164, 23.066], [0.809, 5.749, 19.29], [6.072, 3.313, 23.489], [9.345, 8.946, 17.947], [7.348, 9.348, 14.922], [9.634, 6.291, 15.974], [7.83, 7.418, 23.066], [4.183, 4.742, 17.807], [6.076, 4.752, 21.965], [2.576, 4.753, 21.971], [2.732, 8.815, 18.107], [9.945, 4.282, 15.734], [0.828, 7.42, 23.071], [9.575, 0.873, 23.436], [9.562, 10.174, 19.768], [4.673, 7.909, 18.804], [0.707, 2.182, 14.452], [9.577, 4.756, 21.972], [7.831, 6.164, 21.484], [4.201, 1.08, 19.331], [9.986, 6.987, 18.176], [8.834, 8.341, 16.075], [7.828, 3.638, 21.679], [7.832, 8.887, 21.674], [6.045, 8.673, 16.304], [2.578, 6.125, 23.442], [8.167, 0.518, 14.48], [2.573, 0.871, 23.427], [0.827, 3.639, 21.684], [6.081, 6.122, 23.436], [6.112, 9.166, 18.134], [2.617, 10.149, 19.775], [4.323, 3.635, 21.674], [7.826, 2.166, 23.066], [9.575, 3.315, 23.498], [4.165, 6.021, 19.342], [2.589, 4.847, 19.929], [0.823, 6.167, 21.488], [6.67, 2.014, 14.567], [7.351, 8.156, 13.356], [0.843, 9.612, 17.927], [3.167, 8.492, 16.168], [2.648, 3.655, 17.752], [7.729, 2.641, 16.414], [5.248, 2.288, 18.288], [2.779, 2.787, 16.178], [5.476, 0.143, 14.764], [9.826, 3.766, 13.617], [0.914, 4.36, 17.916], [6.963, 5.784, 12.153], [3.622, 5.634, 15.127], [5.073, 10.31, 11.042], [2.59, 7.096, 15.003], [0.913, 6.809, 15.599], [6.647, 6.362, 10.434], [7.957, 6.078, 19.268], [1.063, 0.517, 13.074], [4.002, 10.088, 15.638]]}, "run_times": ["melt and quench of 2 cells with the learned potential PET-MAD, 64 runs (164 atoms): 1,965 to 5,488 s each on 4 vCPUs (AMD EPYC, Intel Xeon).", "r²SCAN relaxation, 127 runs (164 atoms): 103 to 983 s each on 16 vCPUs (AMD EPYC, Intel Xeon).", "HSE06 single point, 4 runs (164 atoms): 441 to 606 s each on 16 vCPUs (AMD EPYC)."]}